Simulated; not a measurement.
{"formula": "Ag2Rh3O8", "space_group": "C2/m", "property": "band gap", "method": {"name": "HSE06, without phonons or spin–orbit coupling", "program": "dft", "known_error": "In our one test on a magnet of a 4d or 5d metal HSE06's gap was about 2 eV wider than the measured one, and in 44 magnetic insulators of 3d metals it missed by 0.7 eV on average."}, "notes": ["Whether the gap is direct is judged in the zone of the magnetic cell, which is twice as large as the crystal's primitive cell and folds its bands.", "An atomic sphere holds only a third to three quarters of a 4d or 5d ion's spin.", "The remaining notes are on the crystal's structure and ground state.", "Without a U, r²SCAN can turn an insulating oxide or halide with moments into a metal.", "r²SCAN can give a metal moments that are too large, or that the real one lacks, and can choose the wrong order."], "caution": "Some of these results are doubtful; see the notes after them.", "structure": {"cell": {"a": 10.346, "b": 6.093, "c": 5.239, "beta": 102.54}, "sites": [["Ag", "4i", 0.2941, 0, 0.9123], ["Rh", "2a", 0, 0, 0], ["Rh", "4h", 0, 0.2559, 0.5], ["O", "4i", 0.0947, 0, 0.3754], ["O", "4i", 0.3929, 0, 0.5733], ["O", "8j", 0.1057, 0.2224, 0.8566]], "relaxed_in": "r²SCAN", "starting_structure": "a calculated one from the Alexandria database"}, "values": {"band_gap_eV": 0.13, "gap_type": "indirect", "least_direct_gap_eV": 0.16, "sizes_of_the_largest_moments_within_atomic_spheres_μB": {"Rh": 0.66, "O": 0.36}}, "ground_state": {"method": "r²SCAN", "program": "dft", "energy_above_hull_meV_per_atom": 95, "band_gap_eV": 0.0, "magnetic_order": "antiferromagnetic"}, "notes_on_the_results": {"notes": ["HSE06's run for the gap ends with other moments than the ground state's: the net moment per formula unit goes from 0.00 to 1.00 μB and the moment on one Rh goes from 0.00 to 0.48 μB.", "HSE06 can hold up moments and open a false gap in a compound of a 4d or 5d metal that is really a metal, as many ruthenates and molybdates are.", "The remaining notes are on the crystal's structure and ground state.", "The ground state leaves out spin–orbit coupling, which is strong on Rh, and can change or remove the moments, and with them the order and any gap."]}, "run_times": {"this_property": ["HSE06 single point with band energies, 4 runs (26 atoms, 50 k-points, spin-polarised): from 6.2 min to 8.8 min (both of those: bands at 15 k-points) on 16 vCPUs (Intel Xeon), summing to 31 min.", "HSE06 single point with band energies (26 atoms, 50 k-points, bands at 11 k-points, spin-polarised): 4.7 min on 32 vCPUs (Intel Xeon).", "PBEsol+U single point, 4 runs (26 atoms, 9 k-points, spin-polarised): 12 to 25 s each on 4 vCPUs (Intel Xeon), summing to 75 s.", "PBEsol+U search for the lowest filling of the orbitals (26 atoms, 9 k-points, spin-polarised, light settings): 1.9 min on 4 vCPUs (Intel Xeon).", "Together these used 11 vCPU-hours."]}}